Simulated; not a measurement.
{"formula": "AlSb", "space_group": "F-43m", "property": "core-level binding energy in X-ray photoemission", "of": {"line": "Al 2p3/2"}, "method": {"name": "HSE06 without the valence electrons' spin–orbit coupling, with a core electron taken out of one atom in a supercell of 32 atoms, and the valence electrons relaxed (ΔSCF)", "program": "dft", "known_error": "In our tests without moments, this calculation in HSE06 missed 25 measured lines of B to Ti by 0.45 eV on average, mostly on the low side."}, "notes": ["The hole leaves the supercell charged. The DFT code adds 0.21 eV for its periodic images, with the electrons' permittivity of 10.2 that it gives in r²SCAN.", "Counted from the valence band's top, an energy tells as much of that top as of the atom's charge, and a spectrum that is counted from the Fermi level would lie higher.", "If the valence band's top is mainly of the p states of Sb, spin–orbit coupling would raise it, and the energy with it, by tenths of an eV.", "The energies are the calculation's own, with no measured line to set their scale. In the supercell, the DFT code's search for a lower state of the electrons was off. Satellites, vibrations and surfaces are left out.", "The remaining notes are on the crystal's structure and ground state.", "The gap in r²SCAN+rVV10 is typically 20 to 30% too narrow, by our tests.", "With spin–orbit coupling a gap in r²SCAN+rVV10 is usually too narrow, so it needn't be nearer the real one than the gap without."], "values": {"binding_energy_from_the_valence_band_top_eV": 72.92, "counted_from": "the valence band's top"}, "structure": {"cell": {"a": 6.158}, "sites": [["Al", "4a", 0, 0, 0], ["Sb", "4c", 0.25, 0.25, 0.25]], "relaxed_in": "r²SCAN+rVV10", "starting_structure": "a measured one from the Crystallography Open Database"}, "ground_state": {"method": "r²SCAN+rVV10", "program": "dft", "energy_above_hull_meV_per_atom": 0, "magnetic_order": "none"}, "notes_on_the_results": {"notes": ["The same calculation in plain r²SCAN gives 74.59 eV. Part of that difference is the core's own, and alike in all of the element's crystals."]}, "run_times": {"this_property": ["HSE06 single point (2 atoms, 128 k-points): 5 s on 16 vCPUs (AMD EPYC).", "r²SCAN DFPT permittivity and Born charges with their ground state (2 atoms, 7×7×7 k-mesh, 12×12×12 k-mesh for the density and further k-points of its own for the field's response): 16 s on 4 vCPUs (AMD EPYC).", "pydefect, image-charge correction: 2 s on 4 vCPUs (AMD EPYC).", "HSE06 ΔSCF core-level binding energy from a ground state and a spin-polarised core-hole run (32 atoms, 2×2×2 k-mesh): 5.0 min on 16 vCPUs (AMD EPYC).", "r²SCAN+rVV10 single point (2 atoms, 128 k-points): 4 s on 4 vCPUs (AMD EPYC).", "r²SCAN single point (2 atoms, 128 k-points): 3 s on 4 vCPUs (AMD EPYC).", "r²SCAN ΔSCF core-level binding energy from a ground state and a spin-polarised core-hole run (32 atoms, 2×2×2 k-mesh): 16 s on 16 vCPUs (AMD EPYC).", "Together these used 87 vCPU-minutes."]}}